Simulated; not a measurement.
{"formula": "Ca2Mg12In7", "space_group": "P-3", "property": "plasma frequency and Fermi velocity", "method": {"name": "r²SCAN", "program": "The DFT code and BoltzTraP2 26.3.1", "known_error": "In our tests on 28 metals, its plasma frequencies missed the measured ones by 13% in the median and were mostly too high, most of all in the magnets Fe and FeSn, at 1.7 and 2.6 times the measured."}, "notes": ["BoltzTraP2 interpolated the bands from 572 irreducible k-points. The sums over the Fermi surface are at 300 K, without spin–orbit coupling. The plasma frequency is Drude's, unscreened. All electrons are taken to have one mean free path λ, which isn't calculated. Correlations that make electrons heavier are left out."], "values": {"plasma_frequency_eV": 4.24, "rms_fermi_velocity_1e5_m_per_s": 6.93, "resistivity_times_mean_free_path_1e-16_ohm_m2": 21.5, "lowest_plasma_frequency_eV": 3.01, "highest_plasma_frequency_eV": 5.99, "resistivity_times_mean_free_path_along_best_axis_1e-16_ohm_m2": 12.7, "resistivity_times_mean_free_path_along_worst_axis_1e-16_ohm_m2": 32.9}, "structure": {"cell": {"a": 12.62, "c": 3.652}, "sites": [["Ca", "2d", "1/3", "2/3", 0.2413], ["Mg", "6g", 0.0689, 0.4489, 0.7492], ["Mg", "6g", 0.0849, 0.2495, 0.2515], ["In", "1a", 0, 0, 0], ["In", "6g", 0.136, 0.7101, 0.7436]], "relaxed_in": "r²SCAN", "starting_structure": "a calculated one from the Alexandria database"}, "ground_state": {"method": "r²SCAN", "program": "dft", "energy_above_hull_meV_per_atom": 14, "magnetic_order": "none"}, "notes_on_the_results": {"notes": ["The plasma frequency is 3.01 eV in the ab plane and 5.99 along c, with a root mean square of 4.24. On their own k-mesh, these sums have 0.34 states per eV and atom at the Fermi level.", "The resistivity times λ is 32.9 × 10⁻¹⁶ Ω m² in the ab plane and 12.7 along c, with a harmonic mean of 21.5."]}, "run_times": {"this_property": ["r²SCAN single point with band energies, 7 runs (21 atoms, 96 k-points): from 22 s (bands at 36 k-points) to 75 s (bands at 320 k-points) on 16 vCPUs (AMD EPYC), summing to 5.7 min.", "BoltzTraP2, band interpolation and Boltzmann transport, 4 runs (21 atoms, 11 bands): from 6 s (36 irreducible k-points) to 12 s (572 irreducible k-points) on 4 vCPUs (AMD EPYC), summing to 34 s.", "Together these used 94 vCPU-minutes."]}}